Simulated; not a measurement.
{"formula": "La3Ga2Ge3", "space_group": "I4cm", "property": "relaxed structure and formation energy", "method": {"name": "r²SCAN", "program": "dft", "known_error": "On alloys and other crystals with few anions or none in our tests, it missed measured formation enthalpies by 0.05 eV per atom and volumes by 1.5% on average. Its competing phases and elements may have used any of our builds. Put on one zero, their energies agreed within 0.13 meV per atom in nine of ten, but about one magnetic run in fifty ended in another state."}, "notes": ["A learned potential took the relaxation's first steps, and DFT finished it. No distortion of lower symmetry was looked for, except any that an order of spins or orbitals brings, so the crystal may be unstable against one.", "The hull is built from a list of measured and predicted phases of these elements, in the same method. Most of those were relaxed by a learned potential and then loosely by DFT, which in a few left the potential's cell as it was.", "The states at the Fermi level are averaged over about 0.1 eV.", "A label such as La1 counts that element's sites, in the structure's order.", "The formation energy is relative to double hcp La, α-Ga and diamond Ge."], "values": {"formation_energy_eV_per_atom": -0.855, "energy_above_hull_meV_per_atom": 26, "cohesive_energy_eV_per_atom": 4.49, "band_gap_eV": 0.0, "states_at_fermi_level_per_eV_per_atom": 0.48, "unenhanced_sommerfeld_coefficient_mJ_per_K2_per_mol_of_atoms": 1.12, "density_g_per_cm3": 6.54, "volume_Å3_per_atom": 24.55, "magnetic_order": "none", "dimensions_of_bonding": 3, "is_polar": true, "nearest_neighbours_Å": {"Ga–Ge": 2.63, "La–Ge": 2.88}, "neighbours": {"La1": "6 Ge (1 at 2.88, 1 at 2.95 and 4 at 3.19 Å) and 4 Ga at 3.27 Å", "La2": "6 Ge at 3.06 to 3.54 Å, 4 Ga (1 at 3.24, 2 at 3.37 and 1 at 3.57 Å) and 1 La at 3.85 Å", "Ga": "3 Ge (2 at 2.63 and 1 at 2.83 Å), 1 Ga at 3.14 Å and 6 La at 3.24 to 3.57 Å", "Ge1": "6 La (1 at 2.88, 1 at 2.95 and 4 at 3.06 Å) [octahedron]", "Ge2": "3 Ga (2 at 2.63 and 1 at 2.83 Å), 6 La at 3.17 to 3.54 Å and 1 Ge at 3.40 Å"}, "lowest_mixture_of_other_formulas": [{"formula": "LaGaGe", "space_group": "P3m1", "share_of_atoms": 0.75, "formation_energy_eV_per_atom": -0.86, "structure_is_from": "Alexandria"}, {"formula": "LaGe", "space_group": "Cmcm", "share_of_atoms": 0.25, "formation_energy_eV_per_atom": -0.942, "structure_is_from": "the Materials Project"}], "energy_above_that_mixture_meV_per_atom": 26}, "structure": {"cell": {"a": 8.207, "c": 11.667}, "sites": [["La", "4a", 0, 0, 0], ["La", "8c", 0.166, 0.666, 0.2429], ["Ga", "8c", 0.1352, 0.6352, 0.9382], ["Ge", "4a", 0, 0, 0.2528], ["Ge", "8c", 0.1463, 0.6463, 0.5453]], "relaxed_in": "r²SCAN", "before_relaxation": {"source": "a guess, made by putting other elements into another crystal's structure, and relaxing or resizing it with learned potentials", "space_group": "I4cm", "cell": {"a": 8.181, "c": 11.707}, "sites": [["La", "4a", 0, 0, 0], ["La", "8c", 0.1661, 0.6661, 0.2428], ["Ga", "8c", 0.1355, 0.6355, 0.9374], ["Ge", "4a", 0, 0, 0.2528], ["Ge", "8c", 0.147, 0.647, 0.5421]]}}, "notes_on_the_results": {"notes": ["Another structure of this formula, one built by analogy with a form of Er₃Ga₂Ge₃, in space group Cmcm, lies 14 meV per atom below the crystal. That structure has a formation energy of −0.869 eV per atom and 24.1 Å³ per atom, and is listed with 16 atoms in its primitive cell. On its own mesh of k-points, that structure's gap is zero in r²SCAN.", "The relaxed crystal is itself among the listed phases, one built by analogy with a form of Tm₃Ga₂Ge₃.", "No lower state came from starting with parallel spins."]}, "run_times": {"relaxation_and_ground_state": ["The learned potential PET-MAD, first guess at the structure, which DFT may not use (16 atoms): 13 s on 4 vCPUs (AMD EPYC).", "r²SCAN single point, 3 runs (16 atoms): from 33 s (5×5×5 k-mesh, light settings) to 77 s (6×6×6 k-mesh) on 4 vCPUs (Intel Xeon), summing to 2.7 min.", "r²SCAN single point, 2 runs (16 atoms, 5×5×5 k-mesh, spin-polarised, light settings): 13 to 36 s each on 16 vCPUs (Intel Xeon).", "r²SCAN relaxation (16 atoms, 5×5×5 k-mesh, 5 steps): 31 s on 16 vCPUs (Intel Xeon).", "r²SCAN single point with band energies (16 atoms, 5×5×5 k-mesh, bands at 59 k-points): 35 s on 16 vCPUs (Intel Xeon).", "Together these used 42 vCPU-minutes."]}}